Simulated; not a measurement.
{"formula": "Sc4Te5S", "space_group": "C2/m", "property": "relaxed structure and formation energy", "method": {"name": "r²SCAN+rVV10", "program": "dft", "known_error": "On compounds with a large volume per atom in our tests, it missed measured formation enthalpies by 0.06 eV per atom and volumes by 1.7% on average. Its competing phases and elements may have used any of our builds. Put on one zero, their energies agreed within 0.13 meV per atom in nine of ten, but about one magnetic run in fifty ended in another state."}, "notes": ["A learned potential took the relaxation's first steps, and DFT finished it. No distortion of lower symmetry was looked for, except any that an order of spins or orbitals brings, so the crystal may be unstable against one.", "The values with spin–orbit coupling rest on a further run, with no atom moved. All the others leave it out.", "The hull is built from a list of measured and predicted phases of these elements, in the same method. Most of those were relaxed by a learned potential and then loosely by DFT, which in a few left the potential's cell as it was.", "In our tests the cohesive energies of 22 transition metals missed by 0.4 eV per atom on average, and a compound carries its elements' errors in proportion.", "The states at the Fermi level are averaged over about 0.1 eV.", "A label such as Sc1 counts that element's sites, in the structure's order.", "The formation energy is relative to hcp Sc (ferromagnetic in r²SCAN+rVV10, unlike the real metal; the moments lower that metal by about 40 meV per Sc atom), trigonal Te and orthorhombic S₈.", "Our list of phases has no other structure of this formula, so none was compared."], "structure": {"cell": {"a": 17.528, "b": 3.977, "c": 8.124, "beta": 102.8}, "sites": [["Sc", "4i", 0.1618, 0, 0.5834], ["Sc", "4i", 0.4986, 0, 0.2582], ["Te", "2a", 0, 0, 0], ["Te", "4i", 0.3338, 0, 0.6741], ["Te", "4i", 0.3352, 0, 0.1658], ["S", "2c", 0, 0, 0.5]], "relaxed_in": "r²SCAN+rVV10", "before_relaxation": {"source": "a calculated one from the Alexandria database", "space_group": "C2/m", "cell": {"a": 17.591, "b": 3.986, "c": 8.165, "beta": 102.38}, "sites": [["Sc", "4i", 0.1599, 0, 0.5801], ["Sc", "4i", 0.4995, 0, 0.2606], ["Te", "2a", 0, 0, 0], ["Te", "4i", 0.3328, 0, 0.6765], ["Te", "4i", 0.3358, 0, 0.1677], ["S", "2c", 0, 0, 0.5]]}}, "values": {"formation_energy_eV_per_atom": -1.463, "energy_above_hull_meV_per_atom": 108, "cohesive_energy_eV_per_atom": 4.71, "band_gap_eV": 0.0, "states_at_fermi_level_per_eV_per_atom": 0.19, "unenhanced_sommerfeld_coefficient_mJ_per_K2_per_mol_of_atoms": 0.45, "density_g_per_cm3": 5.11, "volume_Å3_per_atom": 27.61, "magnetic_order": "none", "formation_energy_with_spin_orbit_eV_per_atom": -1.458, "band_gap_with_spin_orbit_eV": 0.0, "states_at_fermi_level_with_spin_orbit_per_eV_per_atom": 0.19, "dimensions_of_bonding": 3, "is_polar": false, "nearest_neighbours_Å": {"Sc–S": 2.77, "Sc–Te": 2.8}, "neighbours": {"Sc1": "1 S at 2.77 Å and 5 Te (2 at 2.84, 2 at 2.90 and 1 at 2.94 Å) [ScSTe₅ octahedron]", "Sc2": "2 S at 2.79 Å and 4 Te (1 at 2.80, 1 at 2.87 and 2 at 2.89 Å) [ScS₂Te₄ octahedron]", "Te1": "4 Sc at 2.89 Å", "Te2": "4 Sc (1 at 2.87, 2 at 2.90 and 1 at 2.94 Å)", "Te3": "3 Sc (1 at 2.80 and 2 at 2.84 Å)", "S": "6 Sc (2 at 2.77 and 4 at 2.79 Å)"}, "shortest_distances_of_other_pairs_Å": {"Sc–Sc": 3.89}, "lowest_mixture_of_other_formulas": [{"formula": "Sc2Te3", "space_group": "Fddd", "share_of_atoms": 0.833, "formation_energy_eV_per_atom": -1.442, "structure_is_from": "the Materials Project"}, {"formula": "Sc2S3", "space_group": "Fddd", "share_of_atoms": 0.167, "formation_energy_eV_per_atom": -2.215, "structure_is_from": "the Materials Project"}], "energy_above_that_mixture_meV_per_atom": 108}, "notes_on_the_results": {"notes": ["Through its 5 Te and 1 S, Sc1 shares edges with 8 Sc, and corners with 2 Sc (Sc–S/Te–Sc 177 to 180°). Through its 4 Te and 2 S, Sc2 shares edges with 8 Sc, and corners with 5 Sc (Sc–S/Te–Sc 177 to 180°).", "No lower state came from starting with parallel spins.", "It has no gap, as the valence and conduction bands overlap, by at least 0.54 eV.", "With spin–orbit coupling it has no gap, as the valence and conduction bands overlap by at least 0.62 eV. Without it there is none, as they overlap by at least 0.54 eV. The two overlaps come from different k-points, so a change in them needn't all be the coupling's."]}, "run_times": {"relaxation_and_ground_state": ["The learned potential PET-MAD, first guess at the structure, which DFT may not use (10 atoms): 16 s on 4 vCPUs (AMD EPYC).", "r²SCAN+rVV10 single point, 2 runs (10 atoms): 11 s (135 k-points, light settings) and 14 s (36 k-points, spin-polarised) on 4 vCPUs (AMD EPYC).", "r²SCAN+rVV10 single point, 3 runs (10 atoms): from 8 s (135 k-points, spin-polarised, light settings) to 11 s (405 k-points) on 16 vCPUs (AMD EPYC), summing to 28 s.", "r²SCAN+rVV10 relaxation (10 atoms, 162 k-points, 6 steps): 16 s on 16 vCPUs (AMD EPYC).", "r²SCAN+rVV10 single point with band energies, 3 runs (10 atoms, 160 k-points): from 7 s (bands at 11 k-points) to 9 s (bands at 21 k-points) on 16 vCPUs (AMD EPYC), summing to 25 s.", "r²SCAN+rVV10 single point with density of states (10 atoms, 80 k-points, 640-point k-mesh for the density of states): 14 s on 16 vCPUs (AMD EPYC).", "r²SCAN+rVV10+SOC single point with density of states (10 atoms, 80 k-points, 640-point k-mesh for the density of states): 30 s on 16 vCPUs (AMD EPYC).", "r²SCAN+rVV10+SOC single point with band energies (10 atoms, 80 k-points, bands at 11 k-points): 13 s on 16 vCPUs (AMD EPYC).", "Together these used 36 vCPU-minutes."]}}